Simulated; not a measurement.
{"formula": "K4NiP2S8", "space_group": "P-1", "property": "electric field gradients and quadrupole couplings", "method": {"name": "r²SCAN+rVV10", "program": "our DFT code", "known_error": "In our tests on 74 crystals, 83 quadrupole couplings of various elements lay typically 10% from the measured ones, and within 25% four times in five, though small ones can be far off."}, "notes": ["The gradients are for atoms at rest. Vzz is the tensor's principal value of largest size. A coupling is the size of eQVzz/h, for the isotope's tabulated quadrupole moment Q (Stone, IAEA, INDC(NDS)-0833, 2021). A site's number counts its element's sites in the structure's order.", "The gradient at Ni is less sure than the known error says. In our repeats of gradients over 0.3 × 10²¹ V/m² that passed our other checks, our DFT code's and VASP's sizes differed by over a quarter at 17 of 48 sites of Ni and 12 of 44 of Ir, against 4% of all others.", "The remaining notes are on the crystal's structure and ground state.", "The gap in r²SCAN+rVV10 is typically 20 to 30% too narrow, by our tests."], "caution": "Some of these results are doubtful; see the notes after them.", "structure": {"cell": {"a": 6.357, "b": 6.815, "c": 8.865, "alpha": 87.06, "beta": 79.28, "gamma": 83.51}, "sites": [["K", "2i", 0.2697, 0.7691, 0.5037], ["K", "2i", 0.2878, 0.3242, 0.1343], ["Ni", "1a", 0, 0, 0], ["P", "2i", 0.1666, 0.2613, 0.7355], ["S", "2i", 0.1434, 0.8078, 0.1704], ["S", "2i", 0.2287, 0.5203, 0.8071], ["S", "2i", 0.2298, 0.2471, 0.5042], ["S", "2i", 0.3135, 0.024, 0.8482]], "relaxed_in": "r²SCAN+rVV10", "starting_structure": "a calculated one from the Open Quantum Materials Database"}, "values": {"sites": {"K1": {"Vzz_1e21_V_per_m2": 1.73, "asymmetry": 0.42, "Vzz_axis": "at 74° to its shortest bond (to S)", "isotope": "39K", "quadrupole_coupling_size_MHz": 2.52, "highest_NQR_line_MHz": 1.3}, "K2": {"Vzz_1e21_V_per_m2": 1.03, "asymmetry": 0.66, "Vzz_axis": "at 64° to its shortest bond (to S)", "isotope": "39K", "quadrupole_coupling_size_MHz": 1.5, "highest_NQR_line_MHz": 0.805}, "Ni": {"Vzz_1e21_V_per_m2": -18.0, "asymmetry": 0.03, "isotope": "61Ni", "quadrupole_coupling_size_MHz": 70.6, "highest_NQR_line_MHz": 35.3}, "P": {"Vzz_1e21_V_per_m2": -2.09, "asymmetry": 0.91}, "S1": {"Vzz_1e21_V_per_m2": 15.8, "asymmetry": 0.92, "isotope": "33S", "quadrupole_coupling_size_MHz": 26.5, "highest_NQR_line_MHz": 15.0}, "S2": {"Vzz_1e21_V_per_m2": 19.1, "asymmetry": 0.23, "isotope": "33S", "quadrupole_coupling_size_MHz": 32.1, "highest_NQR_line_MHz": 16.2}, "S3": {"Vzz_1e21_V_per_m2": 18.0, "asymmetry": 0.18, "isotope": "33S", "quadrupole_coupling_size_MHz": 30.2, "highest_NQR_line_MHz": 15.2}, "S4": {"Vzz_1e21_V_per_m2": 15.4, "asymmetry": 0.95, "isotope": "33S", "quadrupole_coupling_size_MHz": 25.8, "highest_NQR_line_MHz": 14.7}}}, "ground_state": {"method": "r²SCAN+rVV10", "program": "our DFT code", "energy_above_hull_meV_per_atom": 5, "magnetic_order": "none"}, "notes_on_the_results": {"notes": ["Where the asymmetry is near 1, Vzz's sign and axis say little."]}, "run_times": {"this_property": ["Our DFT code, r²SCAN+rVV10 single point with electric field gradients (15 atoms, 120 k-points): 15 s on 16 vCPUs (AMD EPYC)."]}}